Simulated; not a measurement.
{"formula": "CuInSe2", "space_group": "P-4m2", "property": "Seebeck coefficient against doping and temperature", "of": {"carriers": "holes"}, "method": {"name": "Boltzmann equation at a constant relaxation time, on HSE06's bands with spin–orbit coupling", "program": "The DFT code and BoltzTraP2 26.3.1", "known_error": "In our tests on five undoped semimetals at 300 K, it had the wrong sign in two, and missed the measured coefficients by 8 to 79 μV/K, while it gave another, Fe₂VAl, a false gap of about 1 eV. In later tests with the DFT code on ScAs and WSi₂, whose bands overlap by over 1 eV, it had the right signs, and missed their small coefficients by up to 7 μV/K. In our tests on 16 doped crystals with gaps under 1 eV in r²SCAN, it missed 66 measured coefficients by 20 μV/K in the median, and nine in ten by under 70. Our tests had bands that were fitted to HSE06's levels at fewer k-points."}, "notes": ["Each mass is that of one parabolic band with as many holes and the same conductivity or Seebeck coefficient. Those are of the holes alone, and count the undoped crystal's own among them.", "The values without an axis are for grains of all orientations side by side.", "While one sign of carrier conducts, the coefficient depends on how the relaxation time changes with energy, and not on its length. The second set of values has scattering in proportion to the density of states, which in doped crystals missed measurements by more, nearly always falling short, and sometimes had the wrong sign.", "Doping only moves the Fermi level in the static crystal's bands, which is crude at 10²¹ per cm³. Phonon drag and polarons are left out, and whether the crystal can be so doped or so heated isn't calculated.", "The remaining notes are on the crystal's structure and ground state.", "r²SCAN+rVV10 puts Cu's and Ag's filled d levels too high, so such a compound's gap is typically 0.6 to 1.1 eV too narrow, and can close."], "caution": "Some of these results are doubtful; see the notes after them.", "structure": {"cell": {"a": 4.104, "c": 5.751}, "sites": [["Cu", "1a", 0, 0, 0], ["In", "1c", 0.5, 0.5, 0.5], ["Se", "2g", 0, 0.5, 0.2197]], "relaxed_in": "r²SCAN+rVV10", "starting_structure": "a calculated one from the Alexandria database"}, "values": {"net_doping_per_cm3": [1e+18, 1e+19, 1e+20, 1e+21], "seebeck_coefficient_microvolt_per_K": {"300 K": [490, 296, 128, 54], "600 K": [599, 409, 226, 100], "900 K": [120, 470, 294, 138]}, "seebeck_coefficient_with_scattering_by_density_of_states_microvolt_per_K": {"300 K": [431, 237, 74, 28], "600 K": [300, 327, 148, 50], "900 K": [-398, 39, 200, 72]}, "seebeck_coefficient_by_axis_microvolt_per_K": {"a": {"300 K": [490, 295, 128, 55], "600 K": [600, 410, 227, 102], "900 K": [130, 473, 296, 141]}, "c": {"300 K": [491, 296, 129, 52], "600 K": [597, 407, 224, 95], "900 K": [103, 465, 288, 131]}}, "conductivity_over_relaxation_time_1e18_per_ohm_m_s": {"300 K": [0.041, 0.41, 3.8, 33], "600 K": [0.037, 0.37, 3.6, 33], "900 K": [0.076, 0.35, 3.4, 32]}, "conductivity_over_relaxation_time_by_axis_1e18_per_ohm_m_s": {"a": {"300 K": [0.041, 0.41, 3.8, 34], "600 K": [0.038, 0.37, 3.6, 34], "900 K": [0.076, 0.36, 3.5, 33]}, "c": {"300 K": [0.041, 0.41, 3.8, 32], "600 K": [0.037, 0.37, 3.6, 32], "900 K": [0.077, 0.35, 3.4, 31]}}, "undoped_seebeck_coefficient_microvolt_per_K": {"600 K": -402, "900 K": -257}, "undoped_seebeck_coefficient_with_scattering_by_density_of_states_microvolt_per_K": {"600 K": -516, "900 K": -334}, "undoped_seebeck_coefficient_by_axis_microvolt_per_K": {"a": {"600 K": -398, "900 K": -254}, "c": {"600 K": -408, "900 K": -264}}, "undoped_conductivity_over_relaxation_time_1e18_per_ohm_m_s": {"600 K": 0.0078, "900 K": 0.11}, "undoped_conductivity_over_relaxation_time_by_axis_1e18_per_ohm_m_s": {"a": {"600 K": 0.0077, "900 K": 0.11}, "c": {"600 K": 0.0081, "900 K": 0.12}}, "undoped_carriers_of_each_sign_per_cm3": {"600 K": 2.6e+16, "900 K": 4.2e+17}, "fermi_level_below_the_valence_band_top_eV": {"300 K": [-0.08, -0.02, 0.07, 0.27], "600 K": [-0.23, -0.1, 0.03, 0.26], "900 K": [-0.39, -0.22, -0.03, 0.23]}, "conductivity_mass_in_electron_masses": {"300 K": [0.68, 0.69, 0.73, 0.84], "600 K": [0.76, 0.76, 0.78, 0.85], "900 K": [0.8, 0.81, 0.82, 0.87]}, "seebeck_mass_in_electron_masses": {"300 K": [0.98, 0.98, 1.1, 1.8], "600 K": [1.2, 1.2, 1.3, 1.8], "900 K": [1.4, 1.4, 1.5, 1.8]}, "highest_power_factor_over_relaxation_time_1e10_W_per_m_K2_s": {"300 K": 9.8, "600 K": 33, "900 K": 62}, "doping_at_that_power_factor_per_cm3": {"300 K": 1e+21, "600 K": 1e+21, "900 K": 1e+21}, "seebeck_coefficient_at_that_power_factor_microvolt_per_K": {"300 K": 54, "600 K": 100, "900 K": 138}, "with_a_coefficient_of_at_least_100_microvolt_per_K": {"highest_power_factor_over_relaxation_time_1e10_W_per_m_K2_s": {"300 K": 6.6}, "doping_at_that_power_factor_per_cm3": {"300 K": 2e+20}, "seebeck_coefficient_at_that_power_factor_microvolt_per_K": {"300 K": 101}}, "gap_of_these_bands_eV": 0.64}, "ground_state": {"method": "r²SCAN+rVV10", "program": "dft", "energy_above_hull_meV_per_atom": 0, "magnetic_order": "none"}, "notes_on_the_results": {"notes": ["HSE06's levels were calculated at every k-point. A rough fit to them, from r²SCAN's bands, served only to choose the first of those k-points.", "The bands have a gap of 0.64 eV, against next to no gap or overlap in r²SCAN with spin–orbit coupling.", "Within 0.3 eV of their top, the valence bands have maxima at Γ (one valley, shared by 2 bands) and at Γ (one valley, 0.23 eV lower).", "The sums count the calculated bands' states within 1.2 eV of the band edges, with BoltzTraP2's limit on the Fermi function's argument (fd._FD_XMAX) set to 60. For the second set, our script finds the mean squared velocity at each energy in bins of 0.005 meV, on up to eight randomly shifted k-meshes.", "BoltzTraP2 interpolated the bands from 173 k-points that symmetry leaves distinct, and misses further points near the edges by about 1 meV. As a check, the sums were repeated with those further points in the interpolation, with other random shifts. That changes the given tables of Seebeck coefficients and conductivities by 1% or less, with a coefficient's size taken as at least 86 μV/K and at most 500.", "If the real crystal has a gap, even HSE06 may leave it too narrow or closed, since the structure was relaxed without one, which can move the bonds that set it.", "The undoped crystal's own electrons and holes change the coefficient by 10 μV/K or more up to 10¹⁹ per cm³ at 900 K, and the second set's often at heavier doping and lower temperature too. Those values hang on the gap, and on giving electrons and holes the same relaxation time.", "The undoped values hang on the gap, and the coefficient above all on the assumption that electrons and holes have the same relaxation time. At 600 K they hold only for a perfect crystal, since a real one's defects can outnumber so few carriers. At 300 K so few carriers cross the gap that they aren't given.", "The highest power factor is sought among the dopings of 10¹⁷ to 10²¹ per cm³ that give the coefficient the carriers' own sign, and leave the Fermi level within 0.5 eV of the gap. At 300, 600 and 900 K it is still rising at one of those limits. At 300 K its coefficient is under 100 μV/K in size, so the carriers' own conduction of heat would leave a poor thermoelectric."]}, "run_times": {"this_property": ["r²SCAN single point, 2 runs (4 atoms): 5 s (96 k-points) and 19 s (2,048 k-points) on 4 vCPUs (AMD EPYC).", "r²SCAN single point with band energies, 2 runs (4 atoms, 490 k-points): 8 s (bands at 3 k-points) and 15 s (bands at 205 k-points) on 4 vCPUs (AMD EPYC).", "r²SCAN single point with band energies (4 atoms, 490 k-points, bands at 655 k-points): 10 s on 16 vCPUs (AMD EPYC).", "r²SCAN+SOC single point with band energies, 3 runs (4 atoms, 490 k-points): from 12 s (bands at 50 k-points) to 14 s (bands at 90 k-points) on 16 vCPUs (AMD EPYC), summing to 38 s.", "r²SCAN+SOC single point with band energies, 4 runs (4 atoms, 490 k-points): from 19 s (bands at 6 k-points) to 23 s (bands at 4 k-points) on 4 vCPUs (AMD EPYC), summing to 82 s.", "Gaussian-process model of a hybrid's correction to the bands, 5 runs: 1 to 3 s each on 4 vCPUs (Intel Xeon), summing to 10 s.", "HSE06+SOC single point with band energies, 4 runs (4 atoms, 64 k-points, light settings): from 43 s (bands at 20 k-points) to 50 s (bands at 25 k-points) on 16 vCPUs (AMD EPYC), summing to 3.1 min.", "HSE06+SOC single point with band energies (4 atoms, 64 k-points, bands at 214 k-points, light settings): 6.5 min on 16 vCPUs (Intel Xeon).", "BoltzTraP2, band interpolation and Boltzmann transport, 2 runs (4 atoms, 8 bands): 30 s (173 irreducible k-points) and 31 s (201 irreducible k-points) on 4 vCPUs (AMD EPYC).", "BoltzTraP2, band interpolation and search for valleys (4 atoms, 8 bands, 173 irreducible k-points): 24 s on 4 vCPUs (AMD EPYC).", "Together these used 3.0 vCPU-hours."]}}